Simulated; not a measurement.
{"formula": "Mg2TlIn", "space_group": "R-3m", "property": "orbital make-up of the electronic states", "method": {"name": "r²SCAN, with Löwdin's projections of the states", "program": "our DFT code", "known_error": "In our tests on 61 crystals, our DFT code and VASP agreed within 0.05 eV on a centre and 1 point on a share nine times in ten, but another choice of orbitals often changes a share by 10 to 60% of itself, and typically moves a centre by 0.1 eV, or by 0.3 for an early metal's d and 0.7 for a metal's p."}, "notes": ["Our DFT code projects the states on free atoms' orbitals, made orthogonal by Löwdin's method, and our own script averages over energy, so counts and shares are approximate.", "A shell's centre is the mean energy of the middle 80% of its filled states, over all its element's atoms, and its marks are the means around their 10% and 90% points. Its count includes its share of the bonds, so a formally empty shell has one too.", "Energies are from the Fermi level, and states are counted down to −17 eV. A shell may have gaps between its marks, so its centre is a mean and needn't be a level. Weight in a distant band can pull a mark far out, and the centre too.", "Densities of states are of both spins, and are converged to about 5%, except beside narrow peaks and in dips. Those at the Fermi level are averaged over about 0.1 eV, so beside a steep edge they take in its tail.", "The rest of the states lies in shells that aren't named, such as most elements' outer s, or in no orbital, as between the atoms. Most metals' empty p shells aren't projected on, so their neighbours' counts and shares take in part of that weight.", "These states are calculated without spin–orbit coupling, which would split In 5p and Tl 6p."], "caution": "The crystal's structure or ground state is in some doubt; see the notes after the results.", "structure": {"cell": {"a": 3.424, "c": 28.179}, "sites": [["Mg", "6c", 0, 0, 0.2499], ["Tl", "3a", 0, 0, 0], ["In", "3b", 0, 0, 0.5]], "relaxed_in": "r²SCAN", "starting_structure": "a calculated one from the Alexandria database"}, "values": {"filled_shells": {"Tl 6s": {"electrons_per_atom": 1.6, "centre_eV": -6.4, "lower_mark_eV": -9.2, "upper_mark_eV": -2.2}, "Tl 6p": {"electrons_per_atom": 2.6, "centre_eV": -2.68, "lower_mark_eV": -7.4, "upper_mark_eV": -0.5}, "In 5s": {"electrons_per_atom": 1.5, "centre_eV": -5.14, "lower_mark_eV": -8.1, "upper_mark_eV": -1.4}, "In 5p": {"electrons_per_atom": 2.6, "centre_eV": -2.77, "lower_mark_eV": -6.6, "upper_mark_eV": -0.5}}, "states_at_the_fermi_level_per_eV_per_atom": 0.34, "mean_states_per_eV_per_atom_in_ranges_from_the_fermi_level": {"−1.5 to 0 eV": 0.39, "−0.3 to 0 eV": 0.38, "0 to 0.3 eV": 0.35, "0 to 1.5 eV": 0.34}, "shares_at_the_fermi_level_percent": {"Tl 6p": 34, "In 5p": 32, "In 5s": 7, "Tl 6s": 6, "the rest": 21}, "states_at_the_fermi_level_per_eV_per_atom_of_its_element": {"Tl 6s": 0.076, "Tl 6p": 0.45, "In 5s": 0.097, "In 5p": 0.44}}, "ground_state": {"method": "r²SCAN", "program": "our DFT code", "energy_above_hull_meV_per_atom": 25, "magnetic_order": "none"}, "notes_on_the_results": {"notes": ["Within 1.5 eV of the Fermi level the density of states, per eV and atom and averaged over about 0.1 eV, is highest (0.45) at −1.35 eV. Within 1.5 eV of the Fermi level it is lowest (0.29) at +0.90 eV.", "The remaining notes are on the crystal's structure and ground state.", "Learned potentials relaxed some other structures of this formula and put them higher, and DFT didn't calculate them, so one may still be lower."]}, "run_times": {"this_property": ["Our DFT code, r²SCAN single point with density of states (4 atoms, 12×12×12 k-mesh, 22×22×22 k-mesh for the density of states): 14 s on 16 vCPUs (Intel Xeon)."]}}